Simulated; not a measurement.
{"material": "amorphous SiO₂/largely crystalline HfO₂ with an oxide layer of 75% Sn and 25% Y", "family": "dipole layers between amorphous silica and largely crystalline hafnia", "design": {"dopant": "Sn", "codopant": "Y", "share": 25}, "added_cations_1e14_per_cm2": {"Sn": 5.44, "Y": 1.81}, "method": "Learned potentials made this structure. NEP89 quenched the two films, and PET-MAD relaxed them, and then, with every mass set to 25 u, melted the middle of the stack at 5000 K, held it at 3200 K for 4.5 ps, cooled it to 1400 K in 9 ps and then to 100 K, and relaxed it. r²SCAN at 500 eV (PAW, Γ point, dipole correction) then relaxed it for up to 12 steps, towards 0.12 eV/Å. Atoms tagged 0 stayed where the potentials put them, and those tagged 2 moved as one body. The undoped stacks' and crystalline oxides' values were calculated beforehand in the DFT code, with the same PAW files. A threshold shift is the vacuum step of a blank, which is the same stack with a layer of HfO₂, less this stack's.", "check_against_measurements": "This method missed its check: for six elements, differences between mean shifts were 0.32 V off, where 0.25 was allowed and predicting no change gives 0.44. That supports a large change's direction, and not its size. The other quantities are unchecked. No measured shift was compared for Sn. Measured with Y alone, in other stacks: −0.14 V for 0.1 nm of its oxide, and −0.22 V for 0.7 nm (Zheng et al., IEEE Transactions on Electron Devices, 2022).", "limits": "There is no silicon channel, gate metal or fixed charge, and the layer was put at the interface by hand. The potentials have no explicit long-range electrostatics. PET-MAD's energies favour large dipoles more than r²SCAN's do, so it probably exaggerates differences between layers. The slab's free faces can set its gap. The melt's height is fixed by an assumed volume for each oxide, which the added thickness mostly repeats.", "note": "This is one small glass. Its step scatters from glass to glass by 0.6 to 1.2 V, depending on the layer, so only the mean of many is a prediction. A state's shares are as the DFT code divides it among the atoms, and another division would give other shares.", "zero_of_the_shifts": "The blank only adds HfO₂ to HfO₂, which should shift nothing, yet its vacuum step lies 0.26 ± 0.05 V from that of the stack with no layer, for an unknown cause. So the zero of these shifts is unsure by about that much, and those from the blank were mostly more negative than the measured ones. This layer's mean shift is negative from the blank and positive from the stack with no layer, so the calculation doesn't show which way it moves a threshold.", "threshold_shift_of_all_cells_V": {"mean": -0.056, "standard_error": 0.067, "cells": 123, "mean_from_the_stack_with_no_layer": 0.187}, "r2SCAN": {"vacuum_step_hafnia_less_silica_eV": -1.281, "slab_gap_eV": 2.957, "highest_filled_state_shares": {"O": 0.96, "Si": 0.02, "Hf": 0.02, "Sn": 0.01, "Y": 0.0}, "lowest_empty_state_shares": {"O": 0.58, "Si": 0.05, "Hf": 0.03, "Sn": 0.33, "Y": 0.01}, "threshold_shift_V": -0.263, "largest_force_left_eV_per_angstrom": 0.077, "dopants": {"Sn": {"effective_coordination_number": 4.57, "oxygen_bond_angstrom": 2.008, "share_of_its_oxygens_on_Si": 0.37, "share_of_its_oxygens_on_Hf": 0.63}, "Y": {"effective_coordination_number": 5.49, "oxygen_bond_angstrom": 2.354, "share_of_its_oxygens_on_Si": 0.0, "share_of_its_oxygens_on_Hf": 1.0}}, "Si_O_Si_bridges": 42, "oxygens_on_one_Si": 12, "O_O_bonds": 0}, "structure_from_the_learned_potentials": {"cell_angstrom": [10.5, 10.5, 29.0], "elements": "O Si Si Si O O O Si O O O O O O O Si O O Si Si O O Si O O Si O O Si O Si O Si O Si O O O Si O O O O O Si Si O O O Si O O O O Si O O Si O O O O O Si O Si O Si Si Si O O O O O Hf O Hf O O Hf Hf Hf Hf Hf O O O Hf O O O O Hf O Hf O O O O O O O O O O O O O Hf O Hf Hf O Hf Hf O O O O Hf Hf O O O Hf O O Hf O Hf Hf Hf O O O Hf O O O O Hf O O O O Sn Sn O O Sn Sn O O O Sn O O O O O Sn Y O O Y O", "tags": "11101010011010101100010010001110100001111110111101101010100001010011101011112111111121212122222122121222122212212221111121112221112222112212212111111111111111111111111", "positions_angstrom": [[2.361, 4.268, 11.475], [5.87, 9.698, 9.931], [0.789, 9.358, 11.561], [6.634, 8.382, 7.262], [3.51, 1.208, 14.54], [3.826, 2.789, 8.576], [6.97, 9.961, 11.105], [9.465, 2.589, 8.029], [0.504, 2.255, 7.565], [0.002, 5.796, 13.204], [0.785, 8.552, 10.14], [0.215, 10.23, 7.523], [2.933, 6.745, 11.687], [9.564, 5.928, 5.842], [5.185, 0.627, 9.522], [0.152, 10.073, 5.887], [10.346, 2.786, 11.645], [5.586, 3.115, 10.428], [8.408, 1.641, 5.592], [4.251, 2.934, 7.037], [5.741, 6.997, 7.263], [3.34, 1.868, 11.014], [5.97, 5.375, 7.184], [7.142, 5.053, 6.121], [6.366, 5.543, 11.202], [5.689, 0.572, 5.855], [8.088, 7.968, 6.718], [10.138, 7.206, 8.152], [10.361, 1.529, 10.638], [1.766, 2.434, 13.254], [5.646, 4.688, 10.036], [8.391, 1.663, 7.227], [2.777, 5.603, 10.606], [6.766, 9.087, 8.704], [2.854, 0.858, 5.9], [1.548, 0.157, 5.228], [4.211, 0.313, 5.185], [1.177, 1.105, 9.737], [0.35, 7.082, 9.589], [6.072, 6.011, 13.845], [1.586, 6.018, 9.561], [7.969, 10.086, 13.507], [1.248, 1.727, 15.897], [4.683, 4.481, 6.737], [9.714, 6.92, 12.322], [1.85, 1.272, 14.449], [8.135, 6.886, 12.756], [9.268, 2.052, 9.552], [3.076, 2.492, 5.975], [4.909, 1.836, 13.837], [9.798, 6.565, 10.744], [6.43, 4.784, 8.62], [7.942, 4.232, 12.829], [9.149, 4.119, 7.633], [7.07, 5.581, 12.655], [2.651, 0.53, 7.51], [2.868, 9.846, 16.272], [9.586, 7.378, 6.619], [9.504, 0.503, 5.194], [8.792, 3.213, 5.194], [6.974, 1.133, 5.004], [4.155, 5.3, 9.816], [6.045, 9.573, 6.349], [4.493, 2.035, 9.868], [5.433, 1.809, 6.891], [8.686, 4.574, 6.139], [10.256, 0.143, 11.483], [6.617, 9.988, 12.677], [2.93, 2.933, 12.17], [1.196, 0.878, 8.144], [4.729, 8.716, 10.51], [10.424, 8.464, 5.722], [8.696, 2.659, 20.27], [7.854, 2.23, 17.612], [8.985, 10.227, 19.703], [6.819, 7.524, 15.021], [10.284, 1.422, 22.181], [2.131, 6.442, 18.452], [9.763, 4.287, 17.671], [7.364, 4.979, 19.195], [4.365, 2.857, 16.561], [10.283, 1.243, 20.01], [10.347, 8.692, 19.408], [6.993, 8.957, 19.801], [6.784, 5.2, 23.569], [1.501, 2.433, 20.426], [5.035, 9.152, 23.934], [5.001, 2.833, 20.224], [5.035, 7.784, 22.464], [3.746, 4.406, 15.471], [3.28, 3.95, 21.984], [6.784, 6.668, 22.175], [10.287, 3.95, 21.987], [10.283, 5.199, 23.572], [3.282, 1.421, 22.178], [4.54, 9.385, 17.102], [5.031, 3.903, 23.934], [1.536, 9.149, 23.935], [3.915, 5.349, 18.67], [10.283, 6.669, 22.179], [6.498, 7.587, 18.496], [1.536, 3.902, 23.946], [1.533, 1.092, 23.996], [8.534, 1.096, 23.995], [6.561, 10.266, 18.409], [8.53, 6.347, 23.993], [6.791, 3.948, 21.986], [5.035, 1.094, 23.988], [1.751, 6.278, 16.442], [5.034, 2.534, 22.463], [6.791, 9.198, 21.98], [9.72, 2.561, 16.676], [1.533, 7.784, 22.461], [1.533, 6.346, 23.993], [8.534, 7.786, 22.461], [1.795, 0.382, 17.613], [3.571, 0.007, 18.663], [10.419, 6.776, 18.429], [3.431, 7.986, 18.276], [1.614, 7.751, 20.213], [10.284, 10.446, 23.567], [3.197, 9.119, 19.956], [2.943, 2.574, 17.94], [0.183, 1.66, 18.145], [3.286, 6.67, 22.179], [6.786, 10.449, 23.565], [10.286, 9.198, 21.98], [5.05, 8.454, 20.427], [6.846, 3.114, 19.307], [1.258, 10.287, 19.813], [1.533, 2.537, 22.47], [8.536, 2.538, 22.468], [3.283, 10.445, 23.565], [8.539, 3.904, 23.945], [8.888, 0.709, 15.81], [8.961, 8.018, 15.249], [3.283, 5.198, 23.57], [6.788, 1.42, 22.176], [0.836, 0.038, 14.055], [5.036, 6.346, 23.996], [8.537, 9.152, 23.937], [6.01, 5.872, 17.808], [3.283, 9.197, 21.978], [8.635, 7.75, 20.31], [4.32, 3.109, 13.002], [7.5, 6.131, 16.348], [3.102, 3.597, 19.694], [3.405, 6.286, 15.248], [5.597, 0.744, 12.883], [5.021, 7.1, 16.234], [6.979, 0.682, 16.61], [3.859, 8.354, 12.279], [0.439, 9.368, 17.604], [6.318, 9.356, 15.857], [10.37, 8.4, 12.642], [9.592, 9.763, 14.552], [9.873, 3.81, 15.062], [5.888, 2.291, 15.024], [3.237, 7.817, 14.117], [5.006, 0.931, 16.857], [1.509, 4.908, 19.601], [9.861, 3.912, 13.117], [9.842, 6.073, 16.351], [5.759, 8.666, 13.168], [2.3, 9.605, 12.025], [9.767, 5.015, 19.775], [5.729, 3.732, 17.646]]}, "structure_after_r2SCAN": {"cell_angstrom": [10.5, 10.5, 29.0], "elements": "O Si Si Si O O O Si O O O O O O O Si O O Si Si O O Si O O Si O O Si O Si O Si O Si O O O Si O O O O O Si Si O O O Si O O O O Si O O Si O O O O O Si O Si O Si Si Si O O O O O Hf O Hf O O Hf Hf Hf Hf Hf O O O Hf O O O O Hf O Hf O O O O O O O O O O O O O Hf O Hf Hf O Hf Hf O O O O Hf Hf O O O Hf O O Hf O Hf Hf Hf O O O Hf O O O O Hf O O O O Sn Sn O O Sn Sn O O O Sn O O O O O Sn Y O O Y O", "tags": "11101010011010101100010010001110100001111110111101101010100001010011101011112111111121212122222122121222122212212221111121112221112222112212212111111111111111111111111", "positions_angstrom": [[2.364, 4.345, 11.394], [5.959, 9.73, 9.962], [0.89, 9.434, 11.48], [6.634, 8.382, 7.262], [3.794, 1.26, 14.272], [3.826, 2.789, 8.576], [7.1, 9.973, 11.106], [9.465, 2.589, 8.029], [0.504, 2.255, 7.565], [0.152, 5.88, 13.166], [0.814, 8.648, 10.059], [0.215, 10.23, 7.523], [3.034, 6.815, 11.704], [9.564, 5.928, 5.842], [5.255, 0.652, 9.555], [0.152, 10.073, 5.887], [10.41, 2.83, 11.651], [5.637, 3.14, 10.407], [8.408, 1.641, 5.592], [4.251, 2.934, 7.037], [5.741, 6.997, 7.263], [3.386, 1.918, 11.005], [5.97, 5.375, 7.184], [7.142, 5.053, 6.121], [6.482, 5.542, 11.236], [5.689, 0.572, 5.855], [8.088, 7.968, 6.718], [10.138, 7.206, 8.152], [10.403, 1.579, 10.645], [1.909, 2.579, 13.252], [5.706, 4.722, 10.066], [8.391, 1.663, 7.227], [2.841, 5.702, 10.601], [6.766, 9.087, 8.704], [2.854, 0.858, 5.9], [1.548, 0.157, 5.228], [4.211, 0.313, 5.185], [1.199, 1.114, 9.735], [0.394, 7.153, 9.566], [6.199, 6.167, 13.873], [1.668, 6.144, 9.546], [8.124, 9.883, 13.562], [1.694, 1.84, 15.874], [4.683, 4.481, 6.737], [9.84, 7.001, 12.326], [2.161, 1.381, 14.383], [8.26, 6.972, 12.822], [9.293, 2.078, 9.564], [3.076, 2.492, 5.975], [5.125, 2.081, 13.674], [9.862, 6.653, 10.748], [6.43, 4.784, 8.62], [8.105, 4.339, 12.901], [9.149, 4.119, 7.633], [7.174, 5.641, 12.696], [2.651, 0.53, 7.51], [3.42, 10.048, 16.217], [9.586, 7.378, 6.619], [9.504, 0.503, 5.194], [8.792, 3.213, 5.194], [6.974, 1.133, 5.004], [4.232, 5.364, 9.85], [6.045, 9.573, 6.349], [4.543, 2.06, 9.861], [5.433, 1.809, 6.891], [8.686, 4.574, 6.139], [10.322, 0.202, 11.518], [6.776, 10.102, 12.687], [3.005, 3.051, 12.104], [1.196, 0.878, 8.144], [4.835, 8.742, 10.554], [10.424, 8.464, 5.722], [9.333, 2.845, 20.273], [8.461, 2.316, 17.663], [9.625, 10.384, 19.696], [7.307, 7.686, 14.936], [10.933, 1.614, 22.184], [2.718, 6.595, 18.417], [10.324, 4.444, 17.633], [7.974, 5.144, 19.166], [5.016, 3.026, 16.537], [10.916, 1.398, 20.029], [10.984, 8.854, 19.406], [7.608, 9.043, 19.836], [7.433, 5.393, 23.573], [2.157, 2.587, 20.424], [5.684, 9.345, 23.937], [5.617, 3.008, 20.21], [5.684, 7.977, 22.467], [4.176, 4.547, 15.589], [3.929, 4.142, 21.987], [7.433, 6.86, 22.178], [10.936, 4.142, 21.99], [10.932, 5.391, 23.576], [3.931, 1.613, 22.182], [5.058, 9.513, 17.026], [5.68, 4.095, 23.937], [2.186, 9.341, 23.939], [4.507, 5.48, 18.63], [10.932, 6.861, 22.182], [7.158, 7.71, 18.476], [2.185, 4.094, 23.949], [2.182, 1.284, 23.999], [9.183, 1.288, 23.998], [7.107, 10.452, 18.583], [9.179, 6.539, 23.996], [7.44, 4.14, 21.99], [5.684, 1.286, 23.991], [2.293, 6.421, 16.444], [5.683, 2.726, 22.466], [7.44, 9.39, 21.984], [10.273, 2.698, 16.686], [2.182, 7.976, 22.464], [2.182, 6.538, 23.996], [9.184, 7.978, 22.465], [2.384, 0.58, 17.602], [4.206, 0.135, 18.595], [11.016, 6.936, 18.418], [4.032, 8.131, 18.267], [2.251, 7.919, 20.212], [10.933, 10.638, 23.57], [3.832, 9.28, 19.937], [3.551, 2.631, 17.907], [0.775, 1.852, 18.17], [3.935, 6.862, 22.182], [7.435, 10.641, 23.569], [10.935, 9.39, 21.983], [5.674, 8.571, 20.424], [7.468, 3.287, 19.325], [1.906, 10.462, 19.801], [2.182, 2.729, 22.473], [9.185, 2.73, 22.471], [3.932, 10.638, 23.568], [9.188, 4.096, 23.948], [9.354, 0.829, 15.732], [9.463, 8.1, 15.206], [3.932, 5.39, 23.574], [7.436, 1.612, 22.179], [1.158, 0.14, 14.029], [5.685, 6.538, 23.999], [9.186, 9.344, 23.94], [6.601, 6.024, 17.77], [3.932, 9.39, 21.982], [9.283, 7.892, 20.323], [4.421, 3.318, 12.851], [7.963, 6.258, 16.227], [3.706, 3.73, 19.634], [3.959, 6.403, 15.205], [5.992, 1.021, 12.813], [5.499, 7.314, 16.203], [7.641, 0.661, 16.81], [3.95, 8.444, 12.307], [1.027, 9.553, 17.619], [6.971, 9.382, 16.012], [10.529, 8.475, 12.601], [9.918, 9.854, 14.44], [10.248, 3.911, 15.044], [6.043, 2.712, 14.794], [3.38, 7.858, 14.118], [5.705, 1.051, 16.67], [2.108, 5.045, 19.545], [10.031, 3.996, 13.129], [10.42, 6.23, 16.325], [5.802, 8.903, 13.242], [2.402, 9.667, 11.919], [10.368, 5.183, 19.757], [6.38, 3.879, 17.63]]}, "run_times": ["melt and quench of 2 cells with the learned potential PET-MAD, 64 runs (167 atoms): 2,192 to 5,399 s each on 4 vCPUs (AMD EPYC, Intel Xeon).", "r²SCAN relaxation, 127 runs (167 atoms): 117 to 1,279 s each on 16 vCPUs (AMD EPYC, Intel Xeon).", "HSE06 single point, 4 runs (167 atoms): 496 to 995 s each on 16 vCPUs (AMD EPYC, Intel Xeon)."]}